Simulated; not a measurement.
{"formula": "Li4CoPdO6", "space_group": "C2", "property": "refractive index and optical absorption", "method": {"name": "r²SCAN+U by independent particles, moved to HSE06's gap, without excitons, local fields, phonons or spin–orbit coupling", "program": "dft", "known_error": "We have no test on magnets, and in our tests on 54 other crystals with direct gaps over 1.2 eV, it missed the refractive index measured below the gap by 3% on average."}, "notes": ["In a magnet one shift for all transitions is crude, and those within an ion's own shell, which colour many such crystals, are missing.", "The onsets share the error of HSE06's gap. In our tests on 44 magnetic insulators of 3d metals, HSE06 missed the measured gap, mostly an edge of absorption, by 0.7 eV on average, and was usually too wide.", "The remaining notes are on the crystal's structure and ground state.", "In our tests on oxides, the gap in r²SCAN with a U missed measured ones by 0.5 eV on average, and was about as often too wide as too narrow.", "r²SCAN+U can choose the wrong magnetic order, or give one to a crystal that really has none."], "structure": {"cell": {"a": 4.976, "b": 8.659, "c": 5.019, "beta": 109.54}, "sites": [["Li", "2a", 0, 0, 0], ["Li", "2a", 0, 0.3276, 0], ["Li", "2a", 0, 0.6722, 0], ["Li", "2b", 0, 0.1653, 0.5], ["Co", "2b", 0, 0.8328, 0.5], ["Pd", "2b", 0, 0.4998, 0.5], ["O", "4c", 0.223, 0.6742, 0.7312], ["O", "4c", 0.2371, 0.8372, 0.2746], ["O", "4c", 0.2399, 0.9851, 0.7291]], "relaxed_in": "r²SCAN+U (U = 2.3 eV on Co)", "starting_structure": "a calculated one from the Open Quantum Materials Database"}, "values": {"refractive_index_at_long_wavelengths": 2.46, "electronic_permittivity": 6.03, "refractive_index_at_589_nm": 2.65, "refractive_index_at_589_nm_by_polarisation": {"perpendicular to the ab plane": 2.47, "at 6° from a": 2.73, "at 6° from b": 2.74}, "birefringence_at_long_wavelengths": 0.209, "birefringence_at_589_nm": 0.265, "abbe_number": 8.3, "onset_of_direct_absorption_at_1_per_μm_eV": 2.9, "onset_above_band_gap_eV": 0.17, "onset_of_direct_absorption_at_10_per_μm_eV": 2.97, "direct_absorption_at_589_nm_per_μm": 0, "efficiency_of_an_ideal_solar_cell_0.5_μm_thick_by_direct_absorption_percent": 5.8}, "ground_state": {"method": "r²SCAN+U", "program": "dft", "energy_above_hull_meV_per_atom": 9, "magnetic_order": "antiferromagnetic"}, "notes_on_the_results": {"notes": ["Every transition is moved up by 1.27 eV, which makes the least direct gap 2.78 eV, as in HSE06. The band gap in HSE06 is 2.72 eV, and without phonons nothing is absorbed between the two.", "The transition across r²SCAN+U's least direct gap is forbidden or nearly so: its Kane energy 2|p|²/m is under 0.01 eV. The first transition at that point whose mean Kane energy is 1 eV or more lies 2.41 eV higher.", "The polarisations' onsets lie close together: their spread, from where one reaches 1 per μm to where all do, is 0.03 eV.", "Up to 10 eV, the mean ε₂, smoothed by 0.1 eV, has peaks of 3.4 at 3.4 eV and 13 at 5.3 eV.", "Sunlight (AM1.5G) offers 3.8 mA/cm² above the band gap of 2.72 eV, of which a film 500 nm thick on a mirror, with no reflection at its front, absorbs 2.6 by direct transitions. With only the radiative loss of a perfect absorber with that gap, a film's efficiency would be 5.8%."]}, "run_times": {"this_property": ["HSE06 single point with band energies (24 atoms, 40 k-points, bands at 5 k-points, spin-polarised): 1.9 min on 16 vCPUs (Intel Xeon).", "r²SCAN+U single point with independent-particle optics (24 atoms, 256 k-points, 157 bands, k·p interpolation between the k-points, spin-polarised): 5.5 min on 16 vCPUs (Intel Xeon).", "r²SCAN+U single point with independent-particle optics (24 atoms, 256 k-points, 1 k-point for the optics, 51 empty bands, spin-polarised): 4.3 min on 16 vCPUs (Intel Xeon).", "Together these used 3.1 vCPU-hours."]}}